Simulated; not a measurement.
{"formula": "Sc5Pt3", "space_group": "P4/ncc", "property": "orbital make-up of the electronic states", "method": {"name": "r²SCAN, with Löwdin's projections of the states", "program": "our DFT code", "known_error": "In our tests on 61 crystals, our DFT code and VASP agreed within 0.05 eV on a centre and 1 point on a share nine times in ten, but another choice of orbitals often changes a share by 10 to 60% of itself, and typically moves a centre by 0.1 eV, or by 0.3 for an early metal's d and 0.7 for a metal's p."}, "notes": ["Our DFT code projects the states on free atoms' orbitals, made orthogonal by Löwdin's method, and our own script averages over energy, so counts and shares are approximate.", "A shell's centre is the mean energy of the middle 80% of its filled states, over all its element's atoms, and its marks are the means around their 10% and 90% points. Its count includes its share of the bonds, so a formally empty shell has one too.", "Energies are from the Fermi level, and states are counted down to −12 eV, or −17 for Sc 3d. A shell may have gaps between its marks, so its centre is a mean and needn't be a level. Weight in a distant band can pull a mark far out, and the centre too.", "Densities of states are of both spins, and are converged to about 5%, except beside narrow peaks and in dips. Those at the Fermi level are averaged over about 0.1 eV, so beside a steep edge they take in its tail.", "The rest of the states lies in shells that aren't named, such as most elements' outer s, or in no orbital, as between the atoms. Most metals' empty p shells aren't projected on, so their neighbours' counts and shares take in part of that weight.", "The d shell of Sc is wide enough to take in part of the neighbours' states, so its weight in the filled states and at the Fermi level can be too high.", "These states are calculated without spin–orbit coupling, which would split Pt 5d."], "caution": "The crystal's structure or ground state is in some doubt; see the notes after the results.", "structure": {"origin_choice": 2, "cell": {"a": 10.479, "c": 5.811}, "sites": [["Sc", "4b", 0.75, 0.25, 0], ["Sc", "16g", 0.0389, 0.1637, 0.137], ["Pt", "4c", 0.25, 0.25, 0.3932], ["Pt", "8f", 0.0943, 0.9057, 0.25]], "relaxed_in": "r²SCAN", "starting_structure": "a calculated one from the Alexandria database"}, "values": {"filled_shells": {"Sc 3d": {"electrons_per_atom": 1.8, "centre_eV": -2.2, "lower_mark_eV": -4.7, "upper_mark_eV": -0.2}, "Pt 5d": {"electrons_per_atom": 9.0, "centre_eV": -3.96, "lower_mark_eV": -4.9, "upper_mark_eV": -3.2}}, "states_at_the_fermi_level_per_eV_per_atom": 0.81, "mean_states_per_eV_per_atom_in_ranges_from_the_fermi_level": {"−1.5 to 0 eV": 0.55, "−0.3 to 0 eV": 0.85, "0 to 0.3 eV": 0.9, "0 to 1.5 eV": 1.11}, "shares_at_the_fermi_level_percent": {"Sc 3d": 74, "Pt 5d": 5, "the rest": 21}, "states_at_the_fermi_level_per_eV_per_atom_of_its_element": {"Sc 3d": 0.95, "Pt 5d": 0.12}}, "ground_state": {"method": "r²SCAN", "program": "our DFT code", "energy_above_hull_meV_per_atom": 22, "magnetic_order": "ferromagnetic", "kind_of_order_is_decided_in_this_method": false}, "notes_on_the_results": {"notes": ["Within 1.5 eV of the Fermi level the density of states, per eV and atom and averaged over about 0.1 eV, is highest (1.50) at the upper end of that range. Within 1.5 eV of the Fermi level it is lowest (0.26) at −1.40 eV.", "The remaining notes are on the crystal's structure and ground state.", "DFT often gives a metal weak moments that the real one lacks, so this one's may not be real.", "The moments vanish in a run with spin–orbit coupling, so the magnetic order that is given may exist only without it."]}, "run_times": {"this_property": ["Our DFT code, r²SCAN single point with density of states (32 atoms, 96 k-points, 588-point k-mesh for the density of states, spin-polarised): 8.1 min on 16 vCPUs (Intel Xeon)."]}}